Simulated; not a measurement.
{"formula": "Sc4RhIn12", "space_group": "Im-3m", "property": "relaxed structure and formation energy", "method": {"name": "r²SCAN", "program": "dft", "known_error": "On alloys and other crystals with few anions or none in our tests, it missed measured formation enthalpies by 0.05 eV per atom and volumes by 1.5% on average. Its competing phases and elements may have used any of our builds. Put on one zero, their energies agreed within 0.13 meV per atom in nine of ten, but about one magnetic run in fifty ended in another state."}, "notes": ["A learned potential took the relaxation's first steps, and DFT finished it. No distortion of lower symmetry was looked for, except any that an order of spins or orbitals brings, so the crystal may be unstable against one.", "The hull is built from a list of measured and predicted phases of these elements, in the same method. Most of those were relaxed by a learned potential and then loosely by DFT, which in a few left the potential's cell as it was.", "In our tests the cohesive energies of 22 transition metals missed by 0.4 eV per atom on average, and a compound carries its elements' errors in proportion.", "The states at the Fermi level are averaged over about 0.1 eV.", "A label such as In1 counts that element's sites, in the structure's order.", "The formation energy is relative to hcp Sc (ferromagnetic in r²SCAN, unlike the real metal; the moments lower that metal by about 40 meV per Sc atom), fcc Rh and tetragonal In.", "Our list of phases has no other structure of this formula, so none was compared."], "structure": {"cell": {"a": 9.154}, "sites": [["Sc", "8c", 0.25, 0.25, 0.25], ["Rh", "2a", 0, 0, 0], ["In", "12d", 0.25, 0, 0.5], ["In", "12e", 0.2813, 0, 0]], "relaxed_in": "r²SCAN", "before_relaxation": {"source": "a guess, made by putting other elements into a known structure and scaling its cell", "space_group": "Im-3m", "cell": {"a": 9.06}, "sites": [["Sc", "8c", 0.25, 0.25, 0.25], ["Rh", "2a", 0, 0, 0], ["In", "12d", 0.25, 0, 0.5], ["In", "12e", 0.2807, 0, 0]]}}, "values": {"formation_energy_eV_per_atom": -0.373, "energy_above_hull_meV_per_atom": 76, "cohesive_energy_eV_per_atom": 3.33, "band_gap_eV": 0.0, "states_at_fermi_level_per_eV_per_atom": 0.34, "unenhanced_sommerfeld_coefficient_mJ_per_K2_per_mol_of_atoms": 0.8, "density_g_per_cm3": 7.19, "volume_Å3_per_atom": 22.56, "magnetic_order": "none", "dimensions_of_bonding": 3, "is_polar": false, "nearest_neighbours_Å": {"Rh–In": 2.58, "In–In": 3.04, "Sc–In": 3.24}, "neighbours": {"Sc": "12 In (6 at 3.24 and 6 at 3.25 Å) [cuboctahedron]", "Rh": "6 In at 2.58 Å [octahedron]", "In1": "8 In (4 at 3.04 and 4 at 3.24 Å) and 4 Sc at 3.24 Å [cuboctahedron]", "In2": "1 Rh at 2.58 Å, 4 In at 3.04 Å and 4 Sc at 3.25 Å"}, "shortest_distances_of_other_pairs_Å": {"Sc–Rh": 3.96}, "lowest_mixture_of_other_formulas": [{"formula": "ScIn3", "space_group": "Pm-3m", "share_of_atoms": 0.654, "formation_energy_eV_per_atom": -0.396, "structure_is_from": "the Materials Project"}, {"formula": "ScRhIn5", "space_group": "P4/mmm", "share_of_atoms": 0.229, "formation_energy_eV_per_atom": -0.459, "structure_is_by_analogy": true}, {"formula": "Sc3Rh2In4", "space_group": "P-6", "share_of_atoms": 0.118, "formation_energy_eV_per_atom": -0.726, "structure_is_by_analogy": true}], "energy_above_that_mixture_meV_per_atom": 76}, "notes_on_the_results": {"notes": ["No lower state came from starting with parallel or opposed spins."]}, "run_times": {"relaxation_and_ground_state": ["The learned potential PET-MAD, first guess at the structure, which DFT may not use (17 atoms): 10 s on 4 vCPUs (AMD EPYC).", "r²SCAN single point, 5 runs (17 atoms): from 8 s (5×5×5 k-mesh, light settings) to 12 s (5×5×5 k-mesh, spin-polarised, light settings) on 4 vCPUs (AMD EPYC), summing to 51 s.", "r²SCAN single point, 4 runs: from 7 s (17 atoms, 9×9×9 k-mesh) to 19 s (34 atoms, 54 k-points, spin-polarised, light settings) on 16 vCPUs (AMD EPYC), summing to 53 s.", "r²SCAN relaxation (17 atoms, 5×5×5 k-mesh, 4 steps): 8 s on 16 vCPUs (AMD EPYC).", "r²SCAN single point with band energies (17 atoms, 5×5×5 k-mesh, bands at 39 k-points): 7 s on 16 vCPUs (AMD EPYC).", "Together these used 22 vCPU-minutes."]}}